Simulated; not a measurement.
{"formula": "K3AcSb2O6", "space_group": "P-3m1", "property": "Bader charges", "method": {"name": "r²SCAN, with Bader's analysis of the density", "program": "our DFT code", "known_error": "In our tests on over 100 crystals, our DFT code's and VASP's mean charges of an element differed by 0.01 e in the median, and by about 0.3 e at most, in perchlorates, where our DFT code's match a calculation with all the electrons."}, "notes": ["A Bader charge is not an oxidation state: in a salt it's usually smaller, and in an alloy it also counts how the atoms share the space.", "Our own script averages the atoms' charges, and gives any maximum of the density on a bond between two like atoms of a non-metal or metalloid to those atoms.", "The values leave out spin–orbit coupling.", "The remaining notes are on the crystal's structure and ground state.", "The gap in r²SCAN is typically 20 to 30% too narrow, by our tests."], "structure": {"cell": {"a": 6.312, "c": 7.227}, "sites": [["K", "1a", 0, 0, 0], ["K", "2d", "1/3", "2/3", 0.3602], ["Ac", "1b", 0, 0, 0.5], ["Sb", "2d", "1/3", "2/3", 0.8383], ["O", "6i", 0.1797, 0.8203, 0.7053]], "relaxed_in": "r²SCAN", "starting_structure": "a calculated one from the Alexandria database"}, "values": {"mean_charges_e": {"K": 0.85, "Ac": 2.31, "Sb": 1.72, "O": -1.38}, "mean_basin_volumes_Å3": {"K": 20.7, "Ac": 21.5, "Sb": 27.5, "O": 18.5}}, "ground_state": {"method": "r²SCAN", "program": "our DFT code", "energy_above_hull_meV_per_atom": 0, "magnetic_order": "none"}, "run_times": {"this_property": ["Our DFT code, r²SCAN single point with Bader charges (12 atoms, 144 k-points): 36 s on 4 vCPUs (Intel Xeon)."]}}